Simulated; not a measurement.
{"what": "The passage of one Sn atom through monolayer 1T-PtSe₂ with one Pt vacancy.", "series": ["Metals through monolayer 1T-PtSe₂ with one Pt vacancy (the metal changes)", "Sn through openings in monolayer 1T-PtSe₂ (the opening changes)", "Sn through sheets with one metal vacancy (the sheet changes)"], "method": "Plane-wave PAW DFT in our DFT code, with a smooth cutoff about 570 eV, Gaussian smearing of 0.01 eV, a dipole correction and a search for lower electronic states at each minimum and top. Structures, and every value that names no other method, are from r²SCAN+rVV10 on Γ alone, at its own lattice constant. The values of HSE06+rVV10, rev-vdW-DF2, RPBE are single points at those structures, and not their own minima or saddles. HSE06's rVV10 has our DFT code's own fitted damping. RPBE has no dispersion. Each value under energies includes the change that r²SCAN+rVV10 gave on a Γ-centred 3×3 k-mesh. The periodic cell is neutral, with one guest, and the sheet free-standing, with no substrate, metal film or field. Energies are static, with no zero-point or thermal terms, and with collinear spin and no spin–orbit coupling.", "search": "The learned potential PET-MAD-S 1.6 proposed the structures: it dropped the atom on up to ten spots of each face (or of one, where they're alike) and put it at 16 random places in the sheet, all within 2.7 Å of the defect's middle, and relaxed 1 way through, of which 1 had its minima relaxed in DFT. The minima and tops given here were then relaxed in r²SCAN+rVV10, with every atom free and the cell fixed, the tops by a climbing elastic band. The atom was also dropped into the widest channel in r²SCAN+rVV10 itself. The path is the lowest over all those hops, which may be joined through copies by symmetry. Hops that looked far lower than the highest weren't climbed. No path was tried on which the atom stays behind in place of one of the sheet's, so a lower route may exist. In the empty opening one Se has moved into the Pt site. If no minimum had that Se back and the guest on that site, one was started so.", "lab_check": "The barriers are unchecked, as we found no measured one for a metal's passage through a known opening. Against related measurements, mostly on supported sheets or bulk crystals, r²SCAN+rVV10 missed two of our marks. Taking a top under the free atom's energy plus 0.3 eV as passable, it gave 4 of 5 reported outcomes (3 of them inferred with DFT's help), but not the only one that was blocked, Au at bilayer silica. For K on graphene it gave a binding 46% (0.46 eV) stronger, and a height just over 7% lower, than those on graphite, against marks of 25% and 7%. It met our marks on 6 bond lengths in graphene's holes (1.2% off on average; 4 are EXAFS fits of N-doped carbon powders) and on adatoms' sites and magnetism (5 of 6 right, but not Co's site).", "known_errors": "The search can miss a lower path or minimum. A second one, with other random starts and twice the effort, moved 5 of 58 random cases' barriers by over 0.1 eV: one down by 0.4 eV (53%), and four up by 8 to 14%. Another learned potential led DFT to a barrier over 0.1 eV lower in 2 of 27 (by 4 to 5%), and to such a deeper minimum in 1 of 28 (by 7% of its binding). Cells about twice as large moved 10 barriers by 0.05 eV on average (1.5% of their mean, but 45% of the smallest), and their binding energies by up to 7%, though the cases that depend most on the k-mesh weren't among them. In 4 cases VASP, on the same structures, differed by up to 0.02 eV in the barrier (at most 8%) and up to 0.13 eV in the binding energy (29% of that one).", "definitions": "A minimum counts if the guest has pulled none of the sheet's atoms from its place and lies within 3.5 Å of the defect's axis, or else only where no other was found. A landing is the lowest such one that an atom dropped from that side relaxed into, which can lie within the sheet, or at which the proposed paths stopped at over 1.8 Å from the middle on that side, if the way from there has the same top. A barrier is the path's top over that landing, so it leaves out the energy to get away again afterwards. The binding energy is the free atom's and the empty sheet's, less that of the deepest minimum that counts, which needn't lie on the path. A height is over the sheet's middle plane, as that lies about the atom. The solid metal is β-Sn. Here the atoms also count as in their places if all are within 1 Å of their sites in the perfect lattice, though moves and changed bonds count from the rebuilt empty opening.", "doubts": ["Some of these results are doubtful; see the notes after them."], "empty_sheet": {"cell": "Se32Pt15", "unstrained_lattice_constant_A": 3.684, "faces_are_alike": false, "widest_straight_channel_radius_to_the_nuclei_A": 1.81, "cell_moment_muB": {"r²SCAN+rVV10": 0.0, "HSE06+rVV10": 0.0, "rev-vdW-DF2": 0.0, "RPBE": 0.0}, "highest_filled_and_lowest_empty_level_from_the_upper_vacuum_eV": {"r²SCAN+rVV10": [-5.44, -4.6], "HSE06+rVV10": [-5.63, -4.49]}, "about": "This is the lowest form that was found from starts near the plain cut. One whose atoms have hopped to other sites could be lower.", "largest_move_as_the_opening_relaxed_A": 2.25, "rebuilt": "Its lowest form that was found, which is used here, has moved one Se from a height of -1.3 to -0.2 Å."}, "free_atom_moment_muB": {"r²SCAN+rVV10": 2.0, "HSE06+rVV10": 2.0, "rev-vdW-DF2": 2.0, "RPBE": 2.0}, "outcome": "A trap lies on the path, out of which the atom has to climb about 4.6 eV in r²SCAN+rVV10, more than the barrier from above. On the way from below the atom meets a trap, out of which it has to climb about 3.7 eV in r²SCAN+rVV10, more than the barrier from that side. In r²SCAN+rVV10 the cell's moment is 0 μB at the upper landing and 2 at the top, so the barrier assumes that the spin changes freely on the way. In r²SCAN+rVV10 the opening holds the atom 5.7 eV more tightly than the perfect sheet does, so getting away costs more than passing.", "energies": {"barrier_from_below_eV": {"r²SCAN+rVV10": 1.15, "HSE06+rVV10": 1.13, "rev-vdW-DF2": 1.14, "RPBE": 1.16}, "binding_energy_eV": {"r²SCAN+rVV10": 7.28, "HSE06+rVV10": 7.64, "rev-vdW-DF2": 6.4, "RPBE": 5.63}, "top_over_the_free_atom_eV": {"r²SCAN+rVV10": -2.79, "HSE06+rVV10": -2.96, "rev-vdW-DF2": -2.54, "RPBE": -1.65}, "top_over_the_deepest_minimum_eV": {"r²SCAN+rVV10": 4.5, "HSE06+rVV10": 4.68, "rev-vdW-DF2": 3.86, "RPBE": 3.98}, "deepest_minimum_over_the_solid_metal_eV": {"r²SCAN+rVV10": -3.89}, "top_over_the_solid_metal_eV": {"r²SCAN+rVV10": 0.6}, "deepest_minimum_over_an_adatom_on_the_perfect_sheet_eV": {"r²SCAN+rVV10": -5.66, "HSE06+rVV10": -6.04, "rev-vdW-DF2": -4.7, "RPBE": -4.57}, "top_over_an_adatom_on_the_perfect_sheet_eV": {"r²SCAN+rVV10": -1.16, "HSE06+rVV10": -1.36, "rev-vdW-DF2": -0.84, "RPBE": -0.58}}, "landing_from_below": {"nearest_neighbours_A": {"Pt": [2.7, 2.7]}, "guest_hirshfeld_moment_muB": 0.16, "guest_bader_charge_e": 0.78, "largest_move_of_a_sheet_atom_A": 0.33, "cell_moment_muB": {"r²SCAN+rVV10": 2.0, "HSE06+rVV10": 2.0, "rev-vdW-DF2": 2.0, "RPBE": 2.0}, "highest_filled_and_lowest_empty_level_from_the_upper_vacuum_eV": {"r²SCAN+rVV10": [-5.48, -5.14], "HSE06+rVV10": [-5.7, -5.1]}}, "deepest_minimum": {"nearest_neighbours_A": {"Se": [2.69, 2.69, 2.69, 2.69, 2.69, 2.69]}, "guest_hirshfeld_moment_muB": 0.0, "guest_bader_charge_e": 1.34, "sheet_bonds_opened": ["Se–Se from 2.60 to 3.64 Å", "Se–Se from 2.61 to 5.37 Å", "Se–Se from 2.68 to 3.95 Å", "Se–Se from 2.68 to 3.95 Å", "Se–Se from 2.60 to 3.64 Å"], "sheet_bonds_made": ["Pt–Se from 3.55 to 2.51 Å", "Pt–Se from 3.55 to 2.51 Å"], "largest_move_of_a_sheet_atom_A": 2.43, "cell_moment_muB": {"r²SCAN+rVV10": 0.0, "HSE06+rVV10": 0.0, "rev-vdW-DF2": 0.0, "RPBE": 0.0}, "highest_filled_and_lowest_empty_level_from_the_upper_vacuum_eV": {"r²SCAN+rVV10": [-5.91, -4.41], "HSE06+rVV10": [-6.1, -4.23]}}, "top_of_the_path": {"nearest_neighbours_A": {"Pt": [2.63, 2.63], "Se": [2.71]}, "guest_hirshfeld_moment_muB": 0.08, "guest_bader_charge_e": 0.85, "sheet_bonds_opened": ["Se–Se from 2.60 to 3.40 Å", "Se–Se from 2.60 to 3.40 Å"], "largest_move_of_a_sheet_atom_A": 1.11, "cell_moment_muB": {"r²SCAN+rVV10": 2.0, "HSE06+rVV10": 2.0, "rev-vdW-DF2": 2.0, "RPBE": 2.0}, "highest_filled_and_lowest_empty_level_from_the_upper_vacuum_eV": {"r²SCAN+rVV10": [-5.44, -5.13], "HSE06+rVV10": [-5.57, -5.06]}, "energy_of_bending_the_sheet_alone_eV": 1.96}, "structures": {"about": "Cartesian positions in Å, from r²SCAN+rVV10, of the guest and of 24 of the sheet's atoms about its way.", "cell": [[14.737, 0.0, 0.0], [-7.368, 12.763, 0.0], [0.0, 0.0, 17.0]], "empty": ["Se 1.89 -1.15 1.36", "Se 0.00 -0.21 -0.15", "Pt -1.84 3.14 -0.05", "Se 0.00 2.02 1.21", "Se -1.96 1.08 -1.46", "Pt 1.82 -3.24 0.06", "Se 3.75 -4.32 1.33", "Se 1.82 -5.30 -1.30", "Pt 3.67 -0.04 -0.03", "Se 5.50 -1.11 1.29", "Se 3.62 -2.17 -1.35", "Pt 1.84 3.14 -0.05", "Se 3.67 2.09 1.30", "Se 1.96 1.08 -1.46", "Se 0.00 4.22 -1.39", "Se -3.75 -4.32 1.33", "Pt -3.67 -0.04 -0.03", "Se -1.89 -1.15 1.36", "Se -3.62 -2.17 -1.35", "Se -3.67 2.09 1.30", "Pt 0.00 -6.42 0.01", "Pt -1.82 -3.24 0.06", "Se 0.00 -4.28 1.34", "Se -1.82 -5.30 -1.30"], "landing_from_below": ["Sn 0.00 -2.36 -1.81", "Se 1.88 -1.18 1.29", "Se 0.00 -0.07 -0.19", "Pt -1.84 3.17 -0.03", "Se 0.00 2.30 1.39", "Se -1.95 1.12 -1.46", "Pt 1.83 -3.26 -0.03", "Se 3.83 -4.37 1.40", "Se 1.84 -5.37 -1.33", "Pt 3.67 -0.04 -0.05", "Se 5.49 -1.11 1.28", "Se 3.67 -2.18 -1.37", "Pt 1.84 3.17 -0.03", "Se 3.67 2.07 1.30", "Se 1.95 1.12 -1.46", "Se 0.00 4.24 -1.36", "Se -3.83 -4.37 1.40", "Pt -3.67 -0.04 -0.05", "Se -1.88 -1.18 1.29", "Se -3.66 -2.18 -1.37", "Se -3.67 2.07 1.30", "Pt 0.00 -6.44 -0.01", "Pt -1.83 -3.26 -0.03", "Se 0.00 -4.29 1.28", "Se -1.84 -5.37 -1.33"], "deepest_minimum": ["Sn 0.00 0.00 0.00", "Se 1.98 -1.14 1.42", "Se 0.00 -2.28 -1.42", "Pt -1.85 3.21 0.00", "Se 0.00 2.28 1.42", "Se -1.98 1.14 -1.42", "Pt 1.85 -3.21 0.00", "Se 3.68 -4.25 1.33", "Se 1.84 -5.31 -1.33", "Pt 3.70 0.00 0.00", "Se 5.52 -1.06 1.33", "Se 3.69 -2.13 -1.33", "Pt 1.85 3.21 0.00", "Se 3.69 2.13 1.32", "Se 1.98 1.14 -1.42", "Se 0.00 4.26 -1.33", "Se -3.68 -4.25 1.33", "Pt -3.70 0.00 0.00", "Se -1.98 -1.14 1.42", "Se -3.69 -2.13 -1.32", "Se -3.69 2.13 1.33", "Pt 0.00 -6.38 -0.01", "Pt -1.85 -3.21 0.00", "Se 0.00 -4.26 1.33", "Se -1.84 -5.31 -1.33"], "top_of_the_path": ["Sn 0.00 -2.31 -1.60", "Se 1.92 -1.13 1.26", "Se 0.00 0.35 -1.12", "Pt -1.90 3.13 -0.14", "Se 0.00 1.83 0.87", "Se -2.37 1.18 -1.62", "Pt 1.87 -3.21 0.01", "Se 3.82 -4.39 1.47", "Se 1.86 -5.36 -1.27", "Pt 3.77 -0.04 -0.02", "Se 5.52 -1.16 1.41", "Se 3.74 -2.19 -1.30", "Pt 1.90 3.13 -0.14", "Se 3.69 2.09 1.30", "Se 2.37 1.18 -1.62", "Se 0.00 4.21 -1.44", "Se -3.82 -4.39 1.47", "Pt -3.77 -0.04 -0.02", "Se -1.92 -1.12 1.26", "Se -3.74 -2.19 -1.30", "Se -3.69 2.09 1.30", "Pt 0.00 -6.39 0.06", "Pt -1.87 -3.21 0.01", "Se 0.00 -4.22 1.32", "Se -1.86 -5.36 -1.27"]}, "notes_on_the_results": {"doubts": ["At the landing from above the guest has pulled one of the sheet's atoms from its place, so the opening has changed."]}, "run_times": ["relaxation with r²SCAN+rVV10 in our DFT code (3 atoms): 9 s on 8 vCPUs (AMD EPYC).", "starting structures, relaxed by the learned potential PET-MAD-S 1.6 (47 atoms): 36 s on 4 vCPUs (AMD EPYC).", "r²SCAN+rVV10 relaxations in our DFT code, with searches for lower electronic states, 33 runs (47 to 48 atoms): 65 to 1,408 s each on 16 vCPUs (AMD EPYC, Intel Xeon).", "a search for resting places and paths, by the learned potential PET-MAD-S 1.6 (48 atoms): 298 s on 8 vCPUs (Intel Xeon).", "r²SCAN+rVV10 climbing elastic band in our DFT code, with a search for lower electronic states at its top, 3 runs (48 atoms): 1,068 to 2,835 s each on 16 vCPUs (AMD EPYC, Intel Xeon).", "single points in our DFT code, with searches for lower electronic states, by r²SCAN+rVV10, rev-vdW-DF2, RPBE, 6 runs (1 to 48 atoms): 289 to 1,746 s each on 16 vCPUs (AMD EPYC, Intel Xeon).", "HSE06+rVV10 single point in our DFT code, started from r²SCAN+rVV10's, with searches for lower electronic states, 4 runs (48 atoms): 37 to 62 s each on one H100.", "single points in our DFT code, with searches for lower electronic states, by r²SCAN+rVV10 (47 atoms): 363 s on 16 vCPUs (AMD EPYC).", "HSE06+rVV10 single point in our DFT code, started from r²SCAN+rVV10's, with searches for lower electronic states, 2 runs (1 to 47 atoms): 33 to 75 s each on one H200.", "r²SCAN+rVV10 relaxation of the solid metal in our DFT code (2 atoms): 51 s on 8 vCPUs (AMD EPYC)."]}